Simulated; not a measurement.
{"formula": "Ag2HgSiSeS3", "space_group": "Cm", "property": "second-order optical susceptibility", "method": {"name": "r²SCAN perturbation theory to third order, for the electrons at low frequency with the ions held", "program": "The DFT code, with our own scripts for the figures over directions", "known_error": "In our tests on CdTe, ZnGeP₂, GaAs and ZnO, whose gaps in r²SCAN are under 1.5 eV, the largest entries were 1.2, 1.2, 1.35 and 3.2 times those measured with infrared light (ZnO's by Zu et al., arXiv:2304.14532), and a smaller entry was far rougher."}, "notes": ["The response has local fields but no excitons, and keeps r²SCAN's own gap, which is about 0.7 eV on its k-mesh, though a mesh can miss the band edges.", "d is half of χ⁽²⁾, in Voigt's notation with x along a, y along b and z normal to both. Symmetry, and Kleinman's at low frequency, gives the entries that aren't listed, and all change sign in the inverted crystal.", "A powder's d is Kurtz and Perry's root mean square over orientations, which ignores phase matching. The largest d is a size, without its sign.", "The tests that give the known error had no compound of Hg.", "The values leave out spin–orbit coupling.", "The remaining notes are on the crystal's structure and ground state.", "r²SCAN puts Cu's and Ag's filled d levels too high, so such a compound's gap is typically 0.6 to 1.1 eV too narrow, and can close."], "structure": {"cell": {"a": 8.042, "b": 7.894, "c": 7.048, "beta": 124.17}, "sites": [["Ag", "4b", 0, 0.2235, 0], ["Hg", "2a", 0.4658, 0, 0.4936], ["Si", "2a", 0.9671, 0, 0.4786], ["Se", "2a", 0.3106, 0, 0.7364], ["S", "2a", 0.8572, 0, 0.6923], ["S", "4b", 0.3718, 0.2835, 0.2588]], "relaxed_in": "r²SCAN", "starting_structure": "a calculated one from the Open Quantum Materials Database"}, "values": {"powder_d_pm_per_V": 37.8, "largest_d_with_pump_and_harmonic_polarised_alike_pm_per_V": 83.1, "light_polarised_for_that_d": "at θ = 55° from z and φ = 0° from x", "d_pm_per_V": {"d11": 48.4, "d13": 29.1, "d31": 27.6, "d32": -16.4, "d12": 6.73, "d33": 5.66}, "refractive_indices_for_light_polarised": {"at θ = 3° from z and φ = 180° from x": 2.611, "along b": 2.684, "at θ = 87° from z and φ = 0° from x": 2.785}, "miller_ratio_pm_per_V": 0.154}, "ground_state": {"method": "r²SCAN", "program": "dft", "energy_above_hull_meV_per_atom": 29, "magnetic_order": "none"}, "notes_on_the_results": {"notes": ["Miller's ratio is the powder's d over the cube of the mean linear susceptibility. The run bounds its own numerical error at 0.06 pm/V in an entry of d."]}, "run_times": {"this_property": ["r²SCAN DFPT Raman tensors and χ⁽²⁾ with their ground state (8 atoms, 4×4×4 k-mesh, 800-point k-mesh for the density and further k-points of its own for the field's response): 19 min on 16 vCPUs (AMD EPYC)."]}}